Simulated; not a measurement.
{"formula": "Cs2CdF5", "space_group": "P4/mmm", "property": "magnetic ordering temperature, exchange couplings and magnons", "method": {"name": "r²SCAN linear response, with a classical Monte Carlo", "program": "The DFT code and UppASD 6.0.2", "known_error": "Our tests had too few crystals with such spins to give its error, but a weak ferromagnet's temperature can be over ten times too high."}, "notes": ["These values belong to the calculated collinear order, which may well not be the real one, and another order would have others.", "The spins are turned slightly, with all the electrons free to relax, and the energy is mapped on E = −Σ J e·e over pairs of unit vectors, so a positive J favours parallel spins.", "The response is on a k-mesh of 512 points, with 92 empty bands and a smearing of 0.1 eV.", "The Curie–Weiss temperature is much rougher than an ordering temperature, and can have the wrong sign where couplings compete.", "An element's sites are numbered as they come in the structure.", "The remaining notes are on the crystal's structure and ground state.", "Without a U, r²SCAN can turn an insulating oxide or halide with moments into a metal.", "r²SCAN can give a metal moments that are too large, or that the real one lacks, and can choose the wrong order."], "caution": "Some of these results are doubtful; see the notes after them.", "structure": {"cell": {"a": 6.456, "c": 4.414}, "sites": [["Cs", "2e", 0, 0.5, 0.5], ["Cd", "1a", 0, 0, 0], ["F", "1b", 0, 0, 0.5], ["F", "4j", 0.228, 0.228, 0]], "relaxed_in": "r²SCAN", "starting_structure": "a calculated one from the Alexandria database"}, "values": {"curie_temperature_K": null}, "ground_state": {"method": "r²SCAN", "program": "dft", "energy_above_hull_meV_per_atom": 33, "magnetic_order": "ferromagnetic", "kind_of_order_is_decided_in_this_method": false}, "notes_on_the_results": {"notes": ["None of the figures below is given as a value, since its spins lie on molecules or small clusters, whose atoms turn together, and the model takes each atom for a spin of its own.", "An oxide or a halide without a gap is often a false metal, whose couplings can be far from the real crystal's.", "In this calculation it is a metal. Its spins are Cd 0.37 and F2 0.16 μB, with what they induce around them.", "The chief couplings in meV, each with the first atom's number of such neighbours: Cd–F2 +67.1 (4 at 2.08 Å), −0.5 (8 at 4.88 Å); F2–F2 +9.4 (2 at 2.94 Å), +0.44 (2 at 3.51 Å), +21.6 (1 at 4.16 Å); Cd–Cd +6.9 (2 at 4.41 Å).", "All of one atom's couplings add up to: Cd +280, F2 +107 meV. The model fades them out between 7 and 14 Å, and each sum is of the faded ones, though the chief couplings are given whole.", "In the model this order is stable against every small turn, so no spiral, canting or other order lies lower.", "In a classical Monte Carlo (UppASD) it orders at 31 K, against 624 K in mean field. Many other orders have almost the same energy, and the order in which the simulated sample began may only be frozen in, so the Monte Carlo's figure is an upper bound. The Curie–Weiss temperature is +609 K.", "Magnons, by UppASD's linear spin-wave theory without anisotropy: their band is 2410 meV wide, and the stiffness D of ħω = Dq² is 80 meV Å², the geometric mean of three principal values that run from 43 to 280. That is an exchange stiffness A of 0.17 pJ/m. The higher magnons would be broadened by the electrons' spin flips. The model holds these small moments at a fixed size, so its magnons may be far off.", "The remaining notes are on the crystal's structure and ground state.", "The magnetic order is undecided, since the lowest states are too close to rank with confidence.", "The Cd ions lie on a symmetry axis and, by a rough count from the net moment, may have their d level partly filled. Uniform strains that split it led to no clearly lower state, but no run started from a Jahn–Teller distortion that alternates from ion to ion. So r²SCAN could have missed a gap that needs such a distortion, or an order of the orbitals or charges."]}, "run_times": {"this_property": ["r²SCAN single point (8 atoms, 72 k-points, spin-polarised, light settings): 10 s on 4 vCPUs (Intel Xeon).", "r²SCAN single point with exchange couplings (8 atoms, 512 k-points, spin-polarised): 6.4 min on 16 vCPUs (AMD EPYC).", "UppASD, classical Heisenberg Monte Carlo temperature scan with the model's ground state and spin waves (5 spins and 767 couplings per cell, supercells of some thousands of spins): 18 s on 16 vCPUs (AMD EPYC).", "Together these used 1.8 vCPU-hours."]}}